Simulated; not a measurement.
{"formula": "NaBrF4", "space_group": "I4/mcm", "property": "band gap", "method": {"name": "HSE06, without phonons or spin–orbit coupling, but for the values that name the coupling", "program": "dft"}, "notes": ["Coordinates of k are in the reciprocal axes of the conventional cell."], "structure": {"cell": {"a": 5.735, "c": 10.331}, "sites": [["Na", "4a", 0, 0, 0.25], ["Br", "4d", 0, 0.5, 0], ["F", "16l", 0.1656, 0.6656, 0.1326]], "relaxed_in": "r²SCAN", "starting_structure": "a calculated one from the Materials Project"}, "values": {"band_gap_eV": 4.85, "gap_type": "direct", "valence_top_at": "zone-boundary point k = (0, 0, 1)", "conduction_bottom_at": "zone-boundary point k = (0, 0, 1)", "least_direct_gap_eV": 4.85, "band_gap_with_spin_orbit_eV": 4.81}, "ground_state": {"method": "r²SCAN", "program": "dft", "energy_above_hull_meV_per_atom": 0, "band_gap_eV": 3.55, "magnetic_order": "none"}, "notes_on_the_results": {"notes": ["The gap with spin–orbit coupling is HSE06's, less the 0.04 eV that the coupling takes from the gap in r²SCAN on this structure."], "on_the_method": {"known_error": "In our tests on ten ionic halides to which it gave 4 to 6 eV, HSE06 was 1.1 to 2.6 eV narrower than the measured band gap."}}, "run_times": {"this_property": ["HSE06 single point with band energies (12 atoms, 32 k-points, bands at 2 k-points): 12 s on 16 vCPUs (Intel Xeon).", "r²SCAN+SOC single point with band energies (12 atoms, 75 k-points, with a search for the band edges over many further k-points): 8 s on 16 vCPUs (Intel Xeon).", "Together these used 5.3 vCPU-minutes.", "Of these, the runs added for a study of the band edges with spin–orbit coupling (methods run: r²SCAN+SOC) used 2.1 vCPU-minutes.", "A calculation may also rest on runs that weren't added for it."]}}